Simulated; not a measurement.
{"material": "Er₃Si₅ on ZnO(000-1)", "family": "contacts to zinc oxide and gallium oxide", "design": {"semiconductor": "ZnO", "face": "(000-1)", "contact": "Er3Si5"}, "name": "Er₃Si₅ on ZnO(000-1)", "semiconductor": "ZnO", "semiconductor_face": "(000-1)", "contact": "Er3Si5", "contact_structure": "AlB₂ type with ordered vacancies", "contact_space_group": "P-62m", "spin": "none, so any magnetic order is left out", "terminating_element": null, "segregated_element": null, "method": "Periodic cells of alternating semiconductor and contact, each with two interfaces and its own orientation of the contact, which takes the strain. The learned potential PET-MAD chose each cell's endings and arrangement. Our DFT code then relaxed all but the semiconductor's middle in r²SCAN (PAW, 480 eV). That build's own runs of the bulk crystals set its energies and levels against tables of the crystals' lattices, energies of formation and HSE06 band edges. A barrier joins r²SCAN's Fermi level to the bulk's HSE06 band edges through the electrostatic potential in that middle, with spin–orbit coupling in the valence edge. It is the named face's, and the interface energy is the mean of that face's and the opposite one's. The interface energy is against the bulk semiconductor and the strained contact, whose strain energy is the learned potential's, at the chemical potentials given, which are in the middle of any range that is left free, and against the pure element for any added atoms. That with no reservoir has each cell at the potentials that favour it least, of those that the two crystals allow. A relaxation has settled once its forces are under 0.12 eV/Å and the next step promises under 0.03 eV, or once they are under 0.35 eV/Å and two steps have gained under 0.03 eV.", "check_against_measurements": {"summary": "This method failed its comparison with measurements on such contacts. Against published electron barriers of 28 contacts on ZnO and β-Ga₂O₃, it was 0.57 eV off (root mean square), and 0.28 eV too low on average. The difference between two contacts was 0.75 eV off, which is worse than the 0.25 eV of predicting none, as it makes barriers vary with the metal far more than measured ones do. Compounds and interface energies are unchecked. That comparison came before the search was made to favour stoichiometric faces, and a rerun of most of its cases was still worse than predicting none. The calculated gaps of ZnO and β-Ga₂O₃ are only 2.50 and 4.19 eV, against a measured 3.35 (as quoted in Allen's thesis, University of Canterbury, 2008) and 4.88 (as quoted by Mock et al., Physical Review B 96, 245205, 2017), so hole barriers are probably too low. So these values are this method's, and aren't known to be a real contact's.", "properties": {}}, "notes": ["on this polar face the barrier is rough, as the potential's slope in the semiconductor's middle is followed in a straight line to the face", "the 4f electrons of Er are held in the core, as for a trivalent atom", "every interface is clean and at 0 K; the search lets the outer 3 to 4 Å of each crystal mix, which for a reactive metal can take up most or all of the contact, as that may be only 11 Å thick", "the search is short and can miss the lowest arrangement, and the barriers have no image lowering or band bending", "the k-mesh is shifted to leave out the zone's centre, so states at a band's very edge aren't sampled; a negative barrier means that the Fermi level lies in the band, and its size is rough", "VASP supplied the band edges' small steps from the k-mesh to the true extrema, and the spin–orbit shift", "the learned potential was given Y in place of Er", "in choosing the cells, any more or less O than a stoichiometric face has was priced at whichever end of the semiconductor's range of chemical potentials favours it least", "the search could add or remove outer atoms, so the element that meets the contact needn't be the one that usually ends this face"], "caution": "Some of these results are doubtful; see the notes after them.", "electron_barrier_eV": null, "hole_barrier_eV": null, "hse06_band_gap_eV": 2.5, "interface_energy_J_per_m2": -4.18, "interface_energy_with_no_reservoir_J_per_m2": -1.18, "values_are": "means over the cells", "cells_without_a_result": 0, "barrier_standard_error_eV": null, "barrier_standard_error_is": null, "chemical_potentials_against_the_elements_eV": {"Zn": -1.64, "O": -1.64, "Er": -0.91, "Si": -0.54}, "cells": [{"contact_face": "(0001)", "contact_strains_percent": [-0.7, -0.7], "area_angstrom2": 36.3, "formula": "Er15O37Si15Zn32", "electron_barrier_eV": null, "hole_barrier_eV": null, "interface_energy_J_per_m2": -4.18, "rough_electron_barrier_at_the_opposite_face_eV": null, "depth_of_the_deepest_atom_whose_bonding_differs_from_the_bulks_angstrom": 5.5, "k_mesh": [6, 6, 1], "largest_force_eV_per_angstrom": 0.115, "relaxation_settled": true, "thickest_mixed_layer_angstrom": 2.6, "contact_atoms": 30, "contact_atoms_over_3.6_angstrom_from_the_semiconductors": 14, "structure_from_the_learned_potential": {"lattice_angstrom": [[6.478, 0.0, 0.0], [3.239, 5.61, 0.0], [-0.137, -2.802, 40.629]], "species": ["Si", "Si", "Si", "Si", "Si", "Er", "Er", "O", "Er", "O", "O", "O", "O", "Er", "Er", "O", "Zn", "O", "O", "Zn", "Zn", "Zn", "Zn", "Zn", "Zn", "Zn", "O", "O", "O", "O", "Zn", "Zn", "Zn", "Zn", "O", "O", "O", "O", "Zn", "Zn", "Zn", "Zn", "O", "O", "O", "O", "Zn", "Zn", "Zn", "Zn", "O", "O", "O", "O", "Zn", "Zn", "Zn", "Zn", "O", "O", "O", "O", "Zn", "Zn", "Zn", "Zn", "O", "O", "O", "O", "Zn", "Zn", "Er", "O", "Zn", "Zn", "O", "Er", "O", "O", "O", "Er", "Er", "Si", "Si", "Si", "Si", "Si", "Er", "Er", "Er", "Si", "Si", "Si", "Si", "Si", "Er", "Er", "Er"], "cartesian_positions_angstrom": [[2.469, 2.78, -16.017], [6.609, 2.431, -15.959], [3.956, 0.923, -15.873], [3.359, 4.983, -15.848], [5.747, 4.647, -15.774], [4.511, 2.866, -13.592], [1.421, 1.021, -13.474], [2.266, 3.089, -13.049], [7.923, 5.126, -13.0], [5.884, 1.303, -12.815], [4.66, 4.433, -12.155], [3.162, 0.923, -12.141], [7.878, 4.578, -10.857], [2.843, 2.897, -10.796], [5.772, 5.252, -10.332], [1.233, 1.467, -9.873], [5.822, 0.333, -9.828], [4.236, 1.448, -9.552], [3.825, 4.357, -9.398], [4.535, 2.817, -8.205], [1.244, 2.165, -8.113], [6.473, 4.156, -7.402], [-0.003, -0.017, -5.223], [1.612, 2.8, -5.697], [3.26, 0.121, -5.658], [4.87, 2.816, -5.728], [4.867, 0.982, -4.916], [6.487, 3.734, -4.922], [1.626, 0.952, -4.913], [3.222, 3.706, -4.944], [4.858, 0.935, -2.929], [6.478, 3.74, -2.929], [1.619, 0.935, -2.929], [3.239, 3.74, -2.929], [0.0, 0.0, -2.296], [1.619, 2.805, -2.296], [3.239, 0.0, -2.296], [4.858, 2.805, -2.296], [0.0, 0.0, -0.316], [1.619, 2.805, -0.316], [3.239, 0.0, -0.316], [4.858, 2.805, -0.316], [4.858, 0.935, 0.316], [6.478, 3.74, 0.316], [1.619, 0.935, 0.316], [3.239, 3.74, 0.316], [4.858, 0.935, 2.296], [6.478, 3.74, 2.296], [1.619, 0.935, 2.296], [3.239, 3.74, 2.296], [0.0, 0.0, 2.929], [1.619, 2.805, 2.929], [3.239, 0.0, 2.929], [4.858, 2.805, 2.929], [-0.005, 0.004, 4.896], [1.619, 2.848, 4.863], [3.246, 0.008, 4.904], [4.852, 2.749, 4.905], [4.866, 0.898, 5.628], [6.462, 3.732, 5.52], [1.615, 0.978, 5.49], [3.247, 3.736, 5.538], [1.616, 1.158, 7.402], [6.438, 3.738, 7.459], [3.255, 3.749, 7.48], [4.872, 0.798, 7.638], [3.112, -0.007, 8.096], [4.83, 2.726, 8.123], [3.397, 5.586, 8.216], [8.086, 2.952, 8.296], [4.921, 5.423, 9.58], [5.15, 2.865, 10.035], [8.022, 3.64, 10.495], [4.755, 0.119, 10.816], [6.454, 1.037, 11.094], [3.064, 0.989, 11.166], [3.462, 2.936, 11.327], [4.951, 4.086, 12.672], [7.239, 3.486, 12.762], [0.155, 0.12, 12.945], [2.816, 0.397, 13.028], [7.927, 5.334, 13.902], [1.357, 1.72, 14.009], [3.888, 1.851, 16.053], [6.442, 3.382, 16.124], [6.458, 0.351, 16.265], [2.354, -0.017, 16.296], [2.373, 3.705, 16.23], [1.271, 1.838, 18.366], [4.53, 3.723, 18.346], [4.477, -0.013, 18.353], [3.227, 2.193, 20.476], [2.344, -0.03, 20.455], [5.594, 1.842, 20.428], [3.218, 5.213, 20.478], [7.085, 3.722, 20.491], [1.205, 1.754, 22.585], [4.624, 3.695, 22.579], [4.459, 0.092, 22.58]]}, "structure_relaxed_in_r2scan": {"lattice_angstrom": [[6.478, 0.0, 0.0], [3.239, 5.61, 0.0], [-0.132, -2.791, 40.193]], "species": ["Si", "Si", "Si", "Si", "Si", "Er", "Er", "O", "Er", "O", "O", "O", "O", "Er", "Er", "O", "Zn", "O", "O", "Zn", "Zn", "Zn", "Zn", "Zn", "Zn", "Zn", "O", "O", "O", "O", "Zn", "Zn", "Zn", "Zn", "O", "O", "O", "O", "Zn", "Zn", "Zn", "Zn", "O", "O", "O", "O", "Zn", "Zn", "Zn", "Zn", "O", "O", "O", "O", "Zn", "Zn", "Zn", "Zn", "O", "O", "O", "O", "Zn", "Zn", "Zn", "Zn", "O", "O", "O", "O", "Zn", "Zn", "Er", "O", "Zn", "Zn", "O", "Er", "O", "O", "O", "Er", "Er", "Si", "Si", "Si", "Si", "Si", "Er", "Er", "Er", "Si", "Si", "Si", "Si", "Si", "Er", "Er", "Er"], "cartesian_positions_angstrom": [[2.443, 2.742, -15.871], [6.603, 2.458, -15.906], [3.857, 0.887, -15.806], [3.372, 4.896, -15.756], [5.722, 4.599, -15.725], [4.454, 2.843, -13.487], [1.447, 1.03, -13.405], [2.254, 3.097, -12.937], [7.951, 5.146, -12.908], [5.899, 1.31, -12.856], [4.724, 4.506, -12.2], [3.222, 0.97, -12.124], [7.841, 4.572, -10.824], [2.814, 2.889, -10.745], [5.761, 5.281, -10.351], [1.363, 1.492, -9.847], [5.761, 0.268, -9.708], [4.283, 1.504, -9.572], [3.831, 4.393, -9.444], [4.517, 2.829, -8.185], [1.284, 2.086, -8.046], [6.52, 4.159, -7.455], [-0.008, -0.01, -5.262], [1.606, 2.764, -5.687], [3.261, 0.068, -5.609], [4.861, 2.838, -5.722], [4.863, 0.988, -4.92], [6.49, 3.73, -4.913], [1.632, 0.921, -4.898], [3.207, 3.712, -4.939], [4.858, 0.935, -2.929], [6.478, 3.74, -2.929], [1.619, 0.935, -2.929], [3.239, 3.74, -2.929], [0.0, 0.0, -2.296], [1.619, 2.805, -2.296], [3.239, 0.0, -2.296], [4.858, 2.805, -2.296], [0.0, 0.0, -0.316], [1.619, 2.805, -0.316], [3.239, 0.0, -0.316], [4.858, 2.805, -0.316], [4.858, 0.935, 0.316], [6.478, 3.74, 0.316], [1.619, 0.935, 0.316], [3.239, 3.74, 0.316], [4.858, 0.935, 2.296], [6.478, 3.74, 2.296], [1.619, 0.935, 2.296], [3.239, 3.74, 2.296], [0.0, 0.0, 2.929], [1.619, 2.805, 2.929], [3.239, 0.0, 2.929], [4.858, 2.805, 2.929], [0.004, 0.021, 4.907], [1.62, 2.874, 4.868], [3.245, 0.029, 4.916], [4.862, 2.768, 4.915], [4.869, 0.914, 5.612], [6.466, 3.753, 5.538], [1.618, 1.004, 5.489], [3.254, 3.75, 5.534], [1.609, 1.218, 7.413], [6.44, 3.79, 7.494], [3.271, 3.777, 7.49], [4.88, 0.827, 7.645], [3.107, 0.061, 8.087], [4.84, 2.744, 8.117], [3.402, 5.627, 8.16], [8.101, 3.005, 8.303], [4.936, 5.378, 9.561], [5.211, 2.887, 10.041], [8.06, 3.53, 10.555], [4.785, -0.016, 10.934], [6.488, 0.934, 11.003], [3.102, 0.913, 11.154], [3.471, 2.85, 11.371], [4.954, 3.994, 12.715], [7.236, 3.406, 12.75], [0.19, 0.005, 12.915], [2.785, 0.278, 12.98], [7.936, 5.269, 13.737], [1.342, 1.63, 13.895], [3.858, 1.848, 15.838], [6.417, 3.364, 16.01], [6.486, 0.241, 16.139], [2.368, -0.056, 16.177], [2.346, 3.65, 16.173], [1.248, 1.804, 18.196], [4.508, 3.696, 18.168], [4.466, -0.017, 18.181], [3.224, 2.125, 20.239], [2.326, -0.059, 20.226], [5.581, 1.813, 20.187], [3.201, 5.221, 20.26], [7.042, 3.715, 20.248], [1.167, 1.698, 22.269], [4.662, 3.662, 22.276], [4.408, 0.124, 22.281]]}}], "notes_on_the_results": {"why_null": "Values of electron_barrier_eV, hole_barrier_eV, barrier_standard_error_eV, barrier_standard_error_is and rough_electron_barrier_at_the_opposite_face_eV that aren't known to be sound are left out.", "notes": ["in cell 1 one or more of the contact's atoms have at least four O neighbours, as in their oxide, which the mixed layer's thickness can miss; the barrier is that of this reacted interface", "in cell 1 the two interfaces together hold much more O than the semiconductor's formula gives, as the search could add and remove atoms; a real contact with less O to draw on could have another barrier", "in its cell the two crystals have mixed, so the interface isn't abrupt: the barrier there is that of the mixed layer found, and not of the contact's own crystal and face, and the interface energy includes the heat of that reaction, as far as this thin cell and short search let it go", "the search could add or remove atoms at the chemical potentials given, as if from a reservoir, and the interface energy includes what that gained; had the two crystals been their only source, with pure elements left over, the same cells would give −1.18 J/m², or less if those elements reacted in turn", "the bulk lattices, and any relaxation that isn't's, with its printed forces, are from older builds, which hold a lanthanide's 4f shell in the core by other PAW files: pslibrary's, with an added f projector"]}, "run_times": ["structure search with the learned potential PET-MAD (99 atoms): 663 s on 16 vCPUs (AMD EPYC).", "r²SCAN relaxation in our DFT code (99 atoms): 74 s on 16 vCPUs (AMD EPYC).", "r²SCAN single point of a contact's cell in our DFT code (99 atoms): 166 s on 16 vCPUs (Intel Xeon).", "r²SCAN single point of the bulk semiconductor in our DFT code (4 atoms): 3 s on 16 vCPUs (AMD EPYC).", "r²SCAN single points of the bulk references in our DFT code, 5 runs (2 to 8 atoms): 3 to 31 s each on 8 vCPUs (AMD EPYC, Intel Xeon).", "r²SCAN single points of the bulk references in our DFT code (2 atoms): 5 s on 16 vCPUs (AMD EPYC)."]}